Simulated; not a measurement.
{"series": "on α-cristobalite SiO₂(101) with 4.9 single silanols per nm²: first Ta(NMe₂)₅ binds at O–H and loses NMe₂ as HNMe₂; and in this step the radical R takes a hydrogen from the grafted group's NMe₂", "what_changes": "the radical R", "about": "These values are gathered from the members' own records, and the series may have further members that aren't given here. A pair of members is compared in the methods that have both. The methods disagree on it if two put it in opposite orders, each by more than any stated margin, and it's otherwise too close to tell if one is within that margin. Signs are counted likewise. A percentage is null where the mean size is within the margin. Agreement between methods doesn't show that they're right.", "quantities": [{"quantity": "the reaction energy, in eV", "methods_and_checks": ["Plane-wave PAW DFT on slabs in the DFT code, with no zero-point terms. A learned potential proposed the structures, r²SCAN+rVV10 converged them, and any other method is a single point on those. This sort of step hasn't been checked against measurements. Where 17 of our saddles' energies from the gas were set against experiments, mostly for small molecules on silicon and metals, r²SCAN+rVV10 was off by 0.38 eV on average (70% of their mean size), and too low in 16. On the same structures the error was 0.30 eV (55%) in rev-vdW-DF2, 0.28 eV (51%) in RPBE. RPBE has no dispersion term, so can put a state that dispersion binds, as it does a large adsorbed molecule, far too high. The methods' agreement is therefore also counted without it."], "members": [{"member": "H", "note": "Its radical was aimed by rule, with no wider search.", "r²SCAN+rVV10": -0.81, "HSE06-D3(BJ)": -0.64, "rev-vdW-DF2": -0.96, "RPBE": -0.94, "ωB97M-V": -0.63}, {"member": "O", "note": "Its own record lists a doubt.", "r²SCAN+rVV10": -0.73, "HSE06-D3(BJ)": -0.58, "rev-vdW-DF2": -0.83, "RPBE": -0.78, "ωB97M-V": -0.46}], "agreement": {"margin": 0.03, "all methods but RPBE": {"on_each_member's_sign": {"agree": 2, "disagree": 0}, "on_each_pair's_order": {"agree": 1, "disagree": 0}}, "all methods": {"on_each_member's_sign": {"agree": 2, "disagree": 0}, "on_each_pair's_order": {"agree": 1, "disagree": 0}}, "HSE06-D3(BJ) against r²SCAN+rVV10": {"on_each_member's_sign": {"agree": 2, "disagree": 0}, "on_each_pair's_order": {"agree": 1, "disagree": 0}, "mean_difference": 0.16, "mean_absolute_difference_as_percent_of_the_mean_size": 20.8, "mean_absolute_difference_in_changes_between_members_as_percent_of_their_mean_size": 25.0}, "rev-vdW-DF2 against r²SCAN+rVV10": {"on_each_member's_sign": {"agree": 2, "disagree": 0}, "on_each_pair's_order": {"agree": 1, "disagree": 0}, "mean_difference": -0.125, "mean_absolute_difference_as_percent_of_the_mean_size": 16.2, "mean_absolute_difference_in_changes_between_members_as_percent_of_their_mean_size": 62.5}, "ωB97M-V against r²SCAN+rVV10": {"on_each_member's_sign": {"agree": 2, "disagree": 0}, "on_each_pair's_order": {"agree": 1, "disagree": 0}, "mean_difference": 0.225, "mean_absolute_difference_as_percent_of_the_mean_size": 29.2, "mean_absolute_difference_in_changes_between_members_as_percent_of_their_mean_size": 112.5}, "RPBE against r²SCAN+rVV10": {"on_each_member's_sign": {"agree": 2, "disagree": 0}, "on_each_pair's_order": {"agree": 1, "disagree": 0}, "mean_difference": -0.09, "mean_absolute_difference_as_percent_of_the_mean_size": 11.7, "mean_absolute_difference_in_changes_between_members_as_percent_of_their_mean_size": 100.0}}}]}